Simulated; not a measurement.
{"formula": "CsRb2K3F6", "space_group": "C2/m", "property": "relaxed structure and formation energy", "method": {"name": "r²SCAN", "program": "dft", "known_error": "On oxides and halides in our tests, it missed measured formation enthalpies by 0.07 eV per atom and volumes by 1% on average. Its competing phases and elements may have used any of our builds. Put on one zero, their energies agreed within 0.13 meV per atom in nine of ten, but about one magnetic run in fifty ended in another state."}, "notes": ["A learned potential took the relaxation's first steps, and DFT finished it. No distortion of lower symmetry was looked for, except any that an order of spins or orbitals brings, so the crystal may be unstable against one.", "The hull is built from a list of measured and predicted phases of these elements, in the same method. Most of those were relaxed by a learned potential and then loosely by DFT, which in a few left the potential's cell as it was.", "A label such as K1 counts that element's sites, in the structure's order.", "The formation energy is relative to bcc Cs, bcc Rb, bcc K and F₂ molecules.", "Our list of phases has no other structure of this formula, so none was compared.", "The gap of a halide in r²SCAN is typically 25 to 35% too narrow, by our tests."], "values": {"formation_energy_eV_per_atom": -2.882, "energy_above_hull_meV_per_atom": 15, "cohesive_energy_eV_per_atom": 3.72, "band_gap_eV": 6.44, "gap_is_direct": false, "least_direct_gap_eV": 6.51, "density_g_per_cm3": 3.47, "volume_Å3_per_atom": 21.31, "magnetic_order": "none", "dimensions_of_bonding": 3, "is_polar": false, "nearest_neighbours_Å": {"K–F": 2.63, "Rb–F": 2.8, "Cs–F": 2.9}, "neighbours": {"Cs": "6 F (2 at 2.90 and 4 at 2.91 Å) [CsF₆ octahedron, angles 85 to 95°]", "Rb": "6 F at 2.80 to 2.85 Å [RbF₆ octahedron, angles 86 to 95°]", "K1": "6 F (4 at 2.65 and 2 at 2.74 Å) [KF₆ octahedron, angles 85 to 95°]", "K2": "6 F at 2.63 to 2.74 Å [KF₆ octahedron, angles 86 to 95°]", "F1": "3 K (2 at 2.71 and 1 at 2.74 Å) and 3 Rb (1 at 2.80 and 2 at 2.81 Å)", "F2": "3 K (1 at 2.63 and 2 at 2.74 Å), 2 Rb at 2.84 Å and 1 Cs at 2.90 Å", "F3": "3 K (2 at 2.65 and 1 at 2.73 Å), 1 Rb at 2.85 Å and 2 Cs at 2.91 Å"}, "shortest_distances_of_other_pairs_Å": {"Rb–Rb": 3.88, "Rb–K": 3.89, "K–K": 3.91, "Cs–Cs": 3.91, "Cs–K": 3.93, "Cs–Rb": 3.93}, "lowest_mixture_of_other_formulas": [{"formula": "KF", "space_group": "Fm-3m", "share_of_atoms": 0.5, "formation_energy_eV_per_atom": -2.929, "structure_is_from": "the Materials Project"}, {"formula": "RbF", "space_group": "Fm-3m", "share_of_atoms": 0.333, "formation_energy_eV_per_atom": -2.87, "structure_is_from": "the Materials Project"}, {"formula": "CsF", "space_group": "Fm-3m", "share_of_atoms": 0.167, "formation_energy_eV_per_atom": -2.856, "structure_is_from": "the Materials Project"}], "energy_above_that_mixture_meV_per_atom": 15}, "structure": {"cell": {"a": 17.108, "b": 3.914, "c": 7.859, "beta": 103.58}, "sites": [["Cs", "2a", 0, 0, 0], ["Rb", "4i", 0.3327, 0, 0.6641], ["K", "2c", 0, 0, 0.5], ["K", "4i", 0.3328, 0, 0.169], ["F", "4i", 0.1646, 0, 0.5905], ["F", "4i", 0.1745, 0, 0.0788], ["F", "4i", 0.4965, 0, 0.2717]], "relaxed_in": "r²SCAN", "before_relaxation": {"source": "a calculated one from the Alexandria database", "space_group": "C2/m", "cell": {"a": 17.379, "b": 3.986, "c": 7.996, "beta": 103.49}, "sites": [["Cs", "2a", 0, 0, 0], ["Rb", "4i", 0.3322, 0, 0.6628], ["K", "2c", 0, 0, 0.5], ["K", "4i", 0.3321, 0, 0.1709], ["F", "4i", 0.1648, 0, 0.5891], ["F", "4i", 0.1731, 0, 0.0779], ["F", "4i", 0.4965, 0, 0.269]]}}, "notes_on_the_results": {"notes": ["No moments survive from a start with parallel spins.", "The band gap is indirect, from the zone-boundary point k = (0.5, 0.5, 0) to Γ. The least direct gap lies at Γ. Here k is in the reciprocal axes of the conventional cell."]}, "run_times": {"relaxation_and_ground_state": ["The learned potential PET-MAD, first guess at the structure, which DFT may not use (12 atoms): 14 s on 4 vCPUs (Intel Xeon).", "r²SCAN single point, 2 runs (12 atoms): 6 s (36 k-points, spin-polarised) and 10 s (160 k-points) on 4 vCPUs (AMD EPYC).", "r²SCAN relaxation (12 atoms, 36 k-points, 4 steps): 6 s on 4 vCPUs (AMD EPYC).", "r²SCAN single point with band energies (12 atoms, 36 k-points, bands at 89 k-points): 5 s on 16 vCPUs (AMD EPYC).", "r²SCAN single point with band energies (12 atoms, 36 k-points, bands at 12 k-points): 5 s on 4 vCPUs (AMD EPYC).", "Together these used 4.1 vCPU-minutes."]}}